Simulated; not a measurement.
{"title": "Selective deposition: binding and first reactions of RuCp₂ [bis(cyclopentadienyl)ruthenium] on TiN(111), with a full layer of NH in the places of the next N", "notation": "A star marks what is bound to the surface. Cp is cyclopentadienyl.", "series": [{"series": "Selective deposition: RuCp₂ [bis(cyclopentadienyl)ruthenium] on each surface", "what_changes": "the surface"}, {"series": "Selective deposition: each precursor on TiN(111), with a full layer of NH in the places of the next N", "what_changes": "the precursor"}], "method": {"slab": "The slab was cut from the bulk crystal, with 7 atomic layers, of which 4 are Ti. The lowest 3 are held at the bulk's places. A held layer of O covers its back. For this record DFT relaxed all but the 48 held atoms of the slab's 120 (Ti₄₈N₄₈H₁₂O₁₂), in a periodic cell of 10.35 by 10.35 Å at 120° (0.93 nm²) that is 30 Å high.", "dft": "Plane-wave PAW DFT, with a cutoff of 540 eV (around which the plane waves fade out), a 3×3 mesh of k-points shifted from Γ by 0.5 and 0.5 of a step, Gaussian smearing of 0.2 eV and a dipole correction. Each gas is one molecule in a box, at the same cutoff. Structures were converged on r²SCAN+rVV10's own forces, to 0.03 eV/Å unless a doubt says otherwise, by our optimiser, in which a learned potential only chooses the next point. Each energy is then a single point with a search for lower electronic states, magnetic ones included. The values in optB88-vdW, rev-vdW-DF2 and RPBE are such single points on r²SCAN+rVV10's structures, and not those methods' own minima or saddles. RPBE has no dispersion term, so can put a state that dispersion binds, as it does a large adsorbed molecule, far too high.", "search_for_poses": "Poses of the whole molecule were proposed by the learned potential PET-MAD-S 1.6.0 and another learned potential, from 240 starts and by brief heating. DFT relaxed 6 of the lowest. The bound state is the lowest that stayed whole, of those and of the reactions' own starts, and a lower one may exist.", "search_for_reactions": "The sorts of reaction were chosen by rule, from the molecule's groups and the face's sites. Each was searched with the potential PET-MAD (PET-MAD-S 1.6, learned from r²SCAN without spin), with D3(BJ) added, from many docked starts at a few sites of each kind and from the lowest poses, by climbing from half-made bonds and by driving them. DFT followed the likeliest paths of the likeliest sorts, going by their tops and by how firmly their products are held. A product is its own path's, and a lower one may lie at another site. A saddle has a negative curvature in DFT, and was followed down on both sides. No barrier was searched for between the gas, the bound state and a path's own start. A lower path, or another reaction altogether, may exist.", "warnings": "The optimiser's points go through the program's interface for dynamics, which can warn of a trajectory's energy whenever the search jumps to an unrelated structure. A real change of electronic state at a given structure shows against its single point, and is then listed as a doubt.", "states": "All of these are r²SCAN+rVV10's, unless a key names another method. An atom's number is its place in the cell, and a bonded neighbour is any atom within about 1.3 times the sum of the covalent radii, which at a saddle can be a mere contact. Energies count from the surface before the step, with any arriving gas far away. An imaginary wavenumber is from DFT's curvature along a direction that the optimiser's model gave, so its size is a lower limit. Atoms' moments are Hirshfeld's. Where a molecule has no bound empty level, its LUMO is a state of its box. The dipole is the whole cell's, and is positive where its positive end is on top. Lists of vibrations hold the other atoms still, and so can give a smaller imaginary one. Positions are those of the molecule and the atoms that hold it, with the vacuum along +z."}, "known_errors": ["This method's transition states missed our check against measurements: r²SCAN+rVV10 put 18 of 19, mostly of small molecules on silicon and metals, lower against the gas than experiments do, and was off by 0.38 eV on average (76% of their mean size, or 3.7 decades in a rate at 250 °C), and rev-vdW-DF2 by 0.30 eV (59%). A second check judged r²SCAN+rVV10's mean errors by pass marks that we fixed beforehand. Its measurements are mostly of small molecules, and its desorptions mostly of weakly bound ones, near 200 K. The 55 free-energy barriers to desorption from metals were 22% off, mostly too high, which passes, but is no better than guessing one value for all (rev-vdW-DF2 was 30% off, mostly too low, and misses). Without Au and Ag r²SCAN+rVV10's error is 32%, which would miss. The 31 on bare oxides and graphite were 18% off, which passes (rev-vdW-DF2 was 29% off, and misses). The 20 prefactors of desorption were 1.5 decades off, mostly too high, which only just passes, but is no better than guessing one value for all. The 16 free-energy barriers to a first reaction on metals were 26% off, mostly too low, which misses (rev-vdW-DF2 was 26% off, mostly too low, and misses). The 14 free-energy barriers to a layer's decomposition on metals were 51% off, mostly too high, which misses, and is no better than guessing one value for all (rev-vdW-DF2 was 50% off, and misses). The worst was four times too high, in a perfect layer that left its fragments no free site, and 3 more layers gave no value. The 10 chances that a precursor reacts at a collision were 4.2 decades off, too high in 8, which misses, and is no better than guessing one value for all (rev-vdW-DF2 was 4.0 decades off, too high in 8, and misses). About half of those references are our estimates from the dose that saturates a face, whereas the calculation is for its best site. The 12 chances that H₂ or CH₄ reacts at a collision with a metal were 1.6 decades off, too high in 12, which passes (rev-vdW-DF2 was 1.0 decades off, too high in 10, and passes). The 43 full layers' densities were 27% off, which misses. On metals the outcome was right for 42 of 43 molecules that react on heating, and 18 of 27 that leave whole, which misses. Another 5 of its slowest cases hadn't ended. No rate was checked for a precursor of Mo, Ru or Hf, on a native oxide, or for any precursor on a layer.", "In r²SCAN+rVV10, 39 bound states moved by 0.02 eV on average (1% of the binding), and by 0.2 eV at most. The tops of 34 fastest reactions moved by 0.11 eV (11% of the barrier): four were lower by 0.1 to 0.5 eV, and three were higher, the worst by 0.8 and 1.2 eV. Once a slower reaction's top fell by 0.5 eV, which made it the fastest. Both searches share their potentials and their rules for sites, so they can miss the same path.", "Outside the rates, energies are electronic ones, extrapolated to no smearing, with no zero-point, thermal or entropy terms and no spin–orbit coupling. They hold for this slab and coverage, and the slab's size wasn't varied for this case.", "The face is one ideal slab, without steps, defects or impurities other than any that its description names, and it carries one such molecule in each cell.", "These are calculated steps on ideal slabs, and no forecast of whether or where a film grows, even where the methods agree. A rule that we built on such steps called 22 of 50 published cases of selective deposition rightly (44%), where always saying “no selectivity” gets 25."], "doubts": ["The full, ordered layer is an idealised ending."], "binding": {"value": {"quantity": "adsorption energy, which is negative where it binds. With its sign turned it's the barrier to desorption, if none lies in the way of adsorption", "eV": {"r²SCAN+rVV10": -0.65, "optB88-vdW": -0.71, "rev-vdW-DF2": -0.53, "RPBE": 0.33}, "agreement": "The slab's 3 methods with dispersion agree on the sign, and span 0.18 eV, or 28% of r²SCAN+rVV10's value. RPBE, without dispersion, has the opposite sign to r²SCAN+rVV10."}, "relaxed_poses_above_the_lowest_in_r²SCAN+rVV10_eV": "0.00, 0.00, 0.00, 0.03, 0.05, 0.17. These are the relaxations' own energies, before any search for a lower magnetic state.", "held_by": "no bond or hydrogen bond, going by distances", "shortest_distances_Å": {"its C to the face's H": 2.5}, "states": {"the surface alone": {"bonded_neighbours_Å": {"H100": "N99 1.01"}, "bader_charges_e": {"H100": 0.35}, "work_function_eV": 2.49, "dipole_e_Å": 1.76}, "the free molecule": {"bonded_neighbours_Å": {"Ru121": "10 C at 2.18 to 2.18", "C122": "H127 1.08, C123 1.43, C126 1.43, Ru121 2.18", "C123": "H128 1.08, C122 1.43, C124 1.43, Ru121 2.18"}, "bader_charges_e": {"Ru121": 0.66, "C122": -0.11, "C123": -0.11}, "homo_lumo_gap_eV": {"r²SCAN+rVV10": 4.29}}, "the bound molecule": {"bonded_neighbours_Å": {"H100": "N99 1.01", "Ru121": "10 C at 2.18 to 2.18", "C122": "H127 1.08, C126 1.43, C123 1.43, Ru121 2.18", "C123": "H128 1.08, C124 1.43, C122 1.43, Ru121 2.18"}, "bader_charges_e": {"H100": 0.37, "Ru121": 0.67, "C122": -0.13, "C123": -0.13, "sum over the atoms from the gas": -0.01}, "work_function_eV": 2.46, "dipole_e_Å": 1.77}}, "vibrations": {"method": "r²SCAN+rVV10, harmonic, with imaginary wavenumbers written as negative", "moving_atoms": "C10H10Ru", "zero_point_energy_less_the_reactants_eV": 0.03, "wavenumbers_per_cm": [3233, 3233, 3222, 3222, 3215, 3214, 3204, 3203, 3195, 3194, 1435, 1434, 1431, 1430, 1385, 1381, 1364, 1360, 1275, 1274, 1119, 1117, 1078, 1071, 1067, 1062, 1022, 1018, 1011, 1006, 913, 901, 900, 889, 864, 853, 850, 845, 835, 829, 821, 820, 810, 809, 609, 605, 601, 598, 460, 457, 397, 392, 382, 333, 158, 156, 95, 81, 56, 45, 29, 26, 10]}, "positions_Å": "N99 -2.59 1.49 15.34; H100 -2.65 1.39 16.34; Ru121 -1.27 3.71 19.56; C122 -1.56 1.80 18.55; C123 -2.80 2.52 18.57; C124 -3.17 2.72 19.93; C125 -2.17 2.13 20.76; C126 -1.18 1.56 19.91; H127 -1.02 1.49 17.67; H128 -3.35 2.85 17.70; H129 -4.06 3.23 20.28; H130 -2.17 2.11 21.84; H131 -0.29 1.03 20.23; C132 0.26 4.92 18.59; C133 0.65 4.67 19.94; C134 -0.34 5.24 20.80; C135 -1.35 5.84 19.98; C136 -0.98 5.65 18.62; H137 0.80 4.63 17.70; H138 1.54 4.15 20.26; H139 -0.33 5.21 21.88; H140 -2.23 6.36 20.33; H141 -1.53 5.99 17.75"}, "reactions": [{"sort": "exchange of its C₅H₅ with the face's N–H", "equation": "N–H* + RuCp₂ → N–Ru(C₅H₅)* + CpH", "reacting_bonds": {"where_the_path's_search_began": "at an NH bonded to three Ti, with that group's own hydrogen", "bonds_to_form": ["H90–C136", "Ru121–N89"], "bonds_to_break": ["N89–H90"], "bonds_free_to_break_or_stay": ["Ru121–C132", "Ru121–C133", "Ru121–C134", "Ru121–C135", "Ru121–C136"]}, "outcome": "Three saddles were found on the path.", "values": [{"quantity": "barrier, from the bound molecule to the highest saddle", "eV": {"r²SCAN+rVV10": 3.16, "optB88-vdW": 2.98, "rev-vdW-DF2": 3.08, "RPBE": 3.66}, "agreement": "The slab's 3 methods with dispersion span 0.18 eV, or 6% of r²SCAN+rVV10's value."}, {"quantity": "energy of the highest saddle, from the reactants apart", "eV": {"r²SCAN+rVV10": 2.5, "optB88-vdW": 2.27, "rev-vdW-DF2": 2.54, "RPBE": 3.98}, "agreement": "The slab's 3 methods with dispersion agree on the sign, and span 0.27 eV, or 11% of r²SCAN+rVV10's value. RPBE, without dispersion, has the same sign as r²SCAN+rVV10."}, {"quantity": "energy of the path's last minimum, from the reactants apart. It lies near or above the products apart, and no barrier between the two is known", "eV": {"r²SCAN+rVV10": 1.81, "optB88-vdW": 1.53, "rev-vdW-DF2": 1.83, "RPBE": 3.24}, "agreement": "The slab's 3 methods with dispersion agree on the sign, and span 0.30 eV, or 17% of r²SCAN+rVV10's value. RPBE, without dispersion, has the same sign as r²SCAN+rVV10."}, {"quantity": "reaction energy with the by-product in the gas, from the reactants apart", "eV": {"r²SCAN+rVV10": 0.91, "optB88-vdW": 0.68, "rev-vdW-DF2": 0.81, "RPBE": 1.49}, "agreement": "The slab's 3 methods with dispersion agree on the sign, and span 0.23 eV, or 25% of r²SCAN+rVV10's value. RPBE, without dispersion, has the same sign as r²SCAN+rVV10."}], "notes": ["Where two minima follow each other on the path, the saddle between them wasn't located. They can differ in conformation or in bonding."], "states": [{"state": "the path's start", "is": "a minimum", "energy_eV": -0.62, "lengths_Å": {"H90–C136": 3.01, "Ru121–N89": 4.22, "N89–H90": 1.02, "Ru121–C132": 2.18, "Ru121–C133": 2.18, "Ru121–C134": 2.18, "Ru121–C135": 2.18, "Ru121–C136": 2.18}, "bonded_neighbours_Å": {"N89": "H90 1.02, Ti75 2.03, Ti74 2.03, Ti78 2.03", "H90": "N89 1.02", "Ru121": "10 C at 2.18 to 2.18", "C132": "H137 1.08, C133 1.43, C136 1.43, Ru121 2.18", "C133": "H138 1.08, C132 1.43, C134 1.43, Ru121 2.18", "C134": "H139 1.08, C135 1.43, C133 1.43, Ru121 2.18", "C135": "H140 1.08, C136 1.43, C134 1.43, Ru121 2.18", "C136": "H141 1.08, C135 1.43, C132 1.43, Ru121 2.18"}, "bader_charges_e": {"N89": -1.46, "H90": 0.38, "Ru121": 0.66, "C132": -0.13, "C133": -0.11, "C134": -0.11, "C135": -0.11, "C136": -0.12, "sum over the atoms from the gas": -0.01}, "work_function_eV": 2.51, "dipole_e_Å": 1.75}, {"state": "saddle 1", "is": "a saddle", "energy_eV": 1.92, "lengths_Å": {"H90–C136": 3.26, "Ru121–N89": 3.08, "N89–H90": 1.04, "Ru121–C132": 2.19, "Ru121–C133": 2.8, "Ru121–C134": 3.31, "Ru121–C135": 3.09, "Ru121–C136": 2.35}, "angles_deg": {"N89–H90–C136": 123, "Ru121–C136–H90": 43, "H90–N89–Ru121": 27, "C132–Ru121–N89": 89, "C133–Ru121–N89": 117, "C134–Ru121–N89": 131, "C135–Ru121–N89": 117, "C136–Ru121–N89": 91}, "imaginary_wavenumber_per_cm": 72, "bonded_neighbours_Å": {"N89": "H90 1.04, Ti78 2.02, Ti75 2.03, Ti74 2.06", "H90": "N89 1.04", "Ru121": "C125 2.08, C124 2.09, C126 2.12, C123 2.16, C122 2.18, C132 2.19, C136 2.35", "C132": "H137 1.08, C133 1.42, C136 1.44, Ru121 2.19", "C133": "H138 1.08, C134 1.42, C132 1.42", "C134": "H139 1.08, C135 1.39, C133 1.42", "C135": "H140 1.08, C134 1.39, C136 1.43", "C136": "H141 1.08, C135 1.43, C132 1.44, Ru121 2.35"}, "bader_charges_e": {"N89": -1.44, "H90": 0.32, "Ru121": 0.64, "C132": -0.23, "C133": -0.07, "C134": -0.05, "C135": -0.05, "C136": -0.17}, "work_function_eV": 3.03, "dipole_e_Å": 1.48}, {"state": "intermediate 1", "is": "a minimum", "energy_eV": 1.83, "lengths_Å": {"H90–C136": 3.27, "Ru121–N89": 2.6, "N89–H90": 1.05, "Ru121–C132": 2.27, "Ru121–C133": 3.17, "Ru121–C134": 3.63, "Ru121–C135": 3.2, "Ru121–C136": 2.3}}, {"state": "saddle 2", "is": "a saddle", "energy_eV": 2.5, "lengths_Å": {"H90–C136": 2.65, "Ru121–N89": 2.37, "N89–H90": 1.52, "Ru121–C132": 2.29, "Ru121–C133": 3.21, "Ru121–C134": 3.63, "Ru121–C135": 3.15, "Ru121–C136": 2.24}, "angles_deg": {"N89–H90–C136": 105, "Ru121–C136–H90": 38, "H90–N89–Ru121": 43, "C132–Ru121–N89": 97, "C133–Ru121–N89": 120, "C134–Ru121–N89": 129, "C135–Ru121–N89": 117, "C136–Ru121–N89": 94}, "imaginary_wavenumber_per_cm": 1083, "bonded_neighbours_Å": {"N89": "Ti78 1.99, Ti75 2.02, Ti74 2.05, Ru121 2.37", "H90": "Ru121 1.63", "Ru121": "H90 1.63, C124 2.13, C125 2.15, C123 2.23, C136 2.24, C126 2.25, C132 2.29, C122 2.29, N89 2.37", "C132": "H137 1.08, C133 1.42, C136 1.44, Ru121 2.29", "C133": "H138 1.08, C134 1.40, C132 1.42", "C134": "H139 1.08, C135 1.39, C133 1.40", "C135": "H140 1.08, C134 1.39, C136 1.44", "C136": "H141 1.08, C135 1.44, C132 1.44, Ru121 2.24"}, "bader_charges_e": {"N89": -1.4, "H90": 0.06, "Ru121": 0.69, "C132": -0.18, "C133": -0.06, "C134": -0.05, "C135": -0.06, "C136": -0.16}, "moments_muB": {"cell": 0.59, "N89": -0.01, "H90": 0.01, "Ru121": 0.23, "C132": -0.01, "C133": 0.14, "C134": -0.02, "C135": 0.13, "C136": 0.0}, "work_function_eV": 3.4, "dipole_e_Å": 1.29}, {"state": "intermediate 2", "is": "a minimum", "energy_eV": 1.89, "lengths_Å": {"H90–C136": 2.44, "Ru121–N89": 2.39, "N89–H90": 2.62, "Ru121–C132": 2.29, "Ru121–C133": 3.22, "Ru121–C134": 3.65, "Ru121–C135": 3.17, "Ru121–C136": 2.24}, "other_bonds_since_the_reactants": "H90–Ru121 formed"}, {"state": "intermediate 3", "is": "a minimum", "energy_eV": 1.76, "lengths_Å": {"H90–C136": 2.91, "Ru121–N89": 2.13, "N89–H90": 2.59, "Ru121–C132": 2.21, "Ru121–C133": 3.08, "Ru121–C134": 4.04, "Ru121–C135": 4.06, "Ru121–C136": 3.13}, "other_bonds_since_the_reactants": "H90–Ru121 formed"}, {"state": "saddle 3", "is": "a saddle", "energy_eV": 2.35, "lengths_Å": {"H90–C136": 1.58, "Ru121–N89": 2.19, "N89–H90": 2.95, "Ru121–C132": 2.27, "Ru121–C133": 3.2, "Ru121–C134": 3.83, "Ru121–C135": 3.57, "Ru121–C136": 2.62}, "angles_deg": {"N89–H90–C136": 100, "Ru121–C136–H90": 37, "H90–N89–Ru121": 33, "C132–Ru121–N89": 92, "C133–Ru121–N89": 113, "C134–Ru121–N89": 123, "C135–Ru121–N89": 115, "C136–Ru121–N89": 96}, "imaginary_wavenumber_per_cm": 646, "bonded_neighbours_Å": {"N89": "Ti74 1.96, Ti78 1.99, Ti75 2.01, Ru121 2.19", "H90": "Ru121 1.65", "Ru121": "H90 1.65, C125 2.15, C126 2.17, C124 2.22, C132 2.27, C122 2.27, C123 2.30, N89 2.19", "C132": "H137 1.08, C133 1.42, C136 1.48, Ru121 2.27", "C133": "H138 1.08, C134 1.40, C132 1.42", "C134": "H139 1.08, C133 1.40, C135 1.40", "C135": "H140 1.08, C134 1.40, C136 1.42", "C136": "H141 1.08, C135 1.42, C132 1.48"}, "bader_charges_e": {"N89": -1.49, "H90": -0.05, "Ru121": 0.74, "C132": -0.18, "C133": -0.06, "C134": -0.05, "C135": -0.07, "C136": -0.1}, "moments_muB": {"cell": 0.78, "N89": 0.01, "H90": 0.02, "Ru121": 0.51, "C132": 0.01, "C133": 0.03, "C134": 0.01, "C135": 0.03, "C136": 0.01}, "work_function_eV": 3.51, "dipole_e_Å": 1.23}, {"state": "the path's end", "is": "a minimum", "energy_eV": 1.81, "lengths_Å": {"H90–C136": 1.1, "Ru121–N89": 2.0, "N89–H90": 4.28, "Ru121–C132": 2.28, "Ru121–C133": 3.23, "Ru121–C134": 4.29, "Ru121–C135": 4.3, "Ru121–C136": 3.22}, "bonded_neighbours_Å": {"N89": "Ru121 2.00, Ti78 2.01, Ti75 2.02, Ti74 2.04", "H90": "C136 1.10", "Ru121": "N89 2.00, C122 2.12, C123 2.13, C124 2.16, C126 2.18, C125 2.22, C132 2.28", "C132": "H137 1.11, C133 1.38, C136 1.52, Ru121 2.28", "C133": "H138 1.08, C132 1.38, C134 1.44", "C134": "H139 1.08, C135 1.35, C133 1.44", "C135": "H140 1.08, C134 1.35, C136 1.50", "C136": "H90 1.10, H141 1.10, C135 1.50, C132 1.52"}, "bader_charges_e": {"N89": -1.49, "H90": 0.02, "Ru121": 0.78, "C132": -0.14, "C133": -0.06, "C134": -0.04, "C135": -0.07, "C136": 0.02}, "work_function_eV": 2.76, "dipole_e_Å": 1.62}, {"state": "the surface after the step", "is": "a minimum", "lengths_Å": {"Ru121–N89": 2.06}, "bonded_neighbours_Å": {"N89": "Ti74 1.89, Ti78 1.99, Ti75 1.99, Ru121 2.06", "Ru121": "N89 2.06, N107 2.18, N91 2.18, C123 2.14, C124 2.15, C122 2.17, C126 2.17, C125 2.18"}, "bader_charges_e": {"N89": -1.43, "Ru121": 0.93}, "work_function_eV": 2.59, "dipole_e_Å": 1.7, "other_bonds_since_the_reactants": "N91–Ru121 and N107–Ru121 formed"}, {"state": "the leaving gas", "is": "a molecule of C₅H₆", "lengths_Å": {"H90–C136": 1.1}, "bonded_neighbours_Å": {"H90": "C136 1.10", "C132": "H137 1.08, C133 1.35, C136 1.50", "C133": "H138 1.08, C132 1.35, C134 1.46", "C134": "H139 1.08, C135 1.35, C133 1.46", "C135": "H140 1.08, C134 1.35, C136 1.50", "C136": "H141 1.10, H90 1.10, C132 1.50, C135 1.50"}, "bader_charges_e": {"H90": 0.03, "C132": -0.05, "C133": -0.04, "C134": -0.04, "C135": -0.05, "C136": 0.02}, "homo_lumo_gap_eV": {"r²SCAN+rVV10": 4.15}}], "vibrations_at_its_top": {"method": "r²SCAN+rVV10, harmonic, with imaginary wavenumbers written as negative", "moving_atoms": "C10H11NRu", "zero_point_energy_less_the_reactants_eV": -0.17, "wavenumbers_per_cm": [3244, 3225, 3219, 3209, 3206, 3200, 3192, 3191, 3180, 3174, 1911, 1468, 1441, 1439, 1435, 1378, 1366, 1354, 1346, 1282, 1279, 1125, 1121, 1087, 1075, 1068, 1066, 1024, 1020, 1014, 1009, 899, 898, 894, 848, 843, 842, 829, 827, 820, 803, 793, 771, 742, 733, 615, 603, 597, 586, 548, 503, 461, 412, 401, 356, 310, 293, 196, 174, 171, 160, 112, 108, 94, 83, 45, 44, 31, -1083]}, "positions_Å": {"saddle 2": "Ti74 0.85 1.51 14.30; Ti75 -1.70 2.99 14.35; Ti78 0.83 4.42 14.41; N89 -0.02 2.96 15.47; H90 -0.22 2.10 16.70; Ru121 0.26 3.19 17.81; C122 2.47 2.77 18.25; C123 1.69 1.61 18.46; C124 0.71 1.91 19.46; C125 0.90 3.27 19.86; C126 1.99 3.80 19.11; H127 3.29 2.87 17.55; H128 1.82 0.65 17.98; H129 -0.02 1.22 19.87; H130 0.32 3.79 20.60; H131 2.39 4.80 19.18; C132 -1.37 4.78 18.11; C133 -1.48 5.38 19.40; C134 -2.10 4.46 20.26; C135 -2.37 3.29 19.56; C136 -1.94 3.46 18.19; H137 -1.26 5.35 17.20; H138 -1.12 6.36 19.67; H139 -2.28 4.62 21.32; H140 -2.83 2.40 19.95; H141 -2.40 2.94 17.37", "the surface after the step": "Ti74 0.82 1.56 14.37; Ti75 -1.71 2.98 14.34; Ti78 0.86 4.47 14.35; N89 0.01 2.97 15.33; Ru121 -0.77 4.30 16.69; C122 0.53 4.20 18.43; C123 -0.27 3.02 18.32; C124 -1.65 3.38 18.42; C125 -1.71 4.81 18.59; C126 -0.38 5.30 18.58; H127 1.61 4.25 18.44; H128 0.10 2.02 18.14; H129 -2.49 2.70 18.41; H130 -2.60 5.40 18.70; H131 -0.09 6.34 18.67"}}], "rates": {"about": "Rates are by transition-state theory, from each named method's energies on r²SCAN+rVV10's structures, with a value for each temperature. The spread is the range of the methods' logarithms. rev-vdW-DF2 and optB88-vdW are close kin, so their agreement shows little. Gases are ideal, with their translation, rigid rotation, symmetry number and spin. Calculated vibrations are r²SCAN+rVV10's harmonic ones, of the whole molecule and of the surface's light atoms that it engages. A small imaginary one counts as real, and any under 50 cm⁻¹ is raised to that. Every site is taken to cover 0.2 nm², to match the calculated one, to ignore its neighbours and to trap each molecule that strikes it while it's empty. Desorption follows from that by detailed balance. “At once” marks a constant over kT/h, about 10¹³ s⁻¹, where this theory fails and no spread is given. A reaction's rate is how fast an unreacted site is converted for good, if that were its only reaction. A product can fall back until its by-product leaves, or until a further step uses it up, which is assumed to take a second. Only the time that a site spends unreacted is counted, so a rate can exceed that step's. The rate includes the wait for a molecule, so it can't exceed the collisions, and methods that all reach that limit may still differ on the barrier. Tunnelling, other conformers and a weakly bound molecule's free gliding are left out, so the spread isn't the whole error. These are single steps on an ideal face, and not rates of growth.", "celsius": [150, 250, 350, 450], "gas_pressure_Pa": 10, "log10_collisions_with_a_site_per_second": [4.2, 4.2, 4.1, 4.1], "the_whole_molecule": {"vibrations": "calculated", "entropy_of_adsorption_J_per_mol_K_at_250_C_and_1_bar": -164, "desorption": {"log10_prefactor_per_second_at_250_C": 16.5, "arrhenius_activation_energy_eV_at_250_C": {"r²SCAN+rVV10": 0.54, "rev-vdW-DF2": 0.42, "optB88-vdW": 0.59}, "log10_rate_constant_per_second": {"r²SCAN+rVV10": [10.0, 11.3, 12.1, 12.7], "rev-vdW-DF2": [11.5, 12.5, 13.1, "at once"], "optB88-vdW": [9.4, 10.8, 11.7, 12.3], "spread": [2.1, 1.7, 1.4, null]}}, "log10_share_of_sites_taken_if_it_did_not_react": {"r²SCAN+rVV10": [-5.8, -7.1, -8.0, -8.6], "rev-vdW-DF2": [-7.3, -8.3, -9.0, -9.4], "optB88-vdW": [-5.2, -6.6, -7.6, -8.2], "spread": [2.1, 1.7, 1.4, 1.2]}}, "reactions": [{"equation": "N–H* + RuCp₂ → N–Ru(C₅H₅)* + CpH", "vibrations": "calculated", "over_its_transition_state_from_the_bound_molecule": {"log10_prefactor_per_second_at_250_C": 13.6, "arrhenius_activation_energy_eV_at_250_C": {"r²SCAN+rVV10": 3.02, "rev-vdW-DF2": 2.94, "optB88-vdW": 2.84}, "log10_rate_constant_per_second": {"r²SCAN+rVV10": [-22.3, -15.4, -10.8, -7.4], "rev-vdW-DF2": [-21.3, -14.7, -10.1, -6.8], "optB88-vdW": [-20.1, -13.7, -9.3, -6.1], "spread": [2.2, 1.7, 1.5, 1.3]}}, "log10_reverse_rate_constant_per_second": {"r²SCAN+rVV10": [6.2, 7.5, 8.4, 9.1], "rev-vdW-DF2": [6.0, 7.3, 8.3, 9.0], "optB88-vdW": [5.6, 7.1, 8.1, 8.8], "spread": [0.6, 0.4, 0.3, 0.3]}, "log10_chance_that_a_colliding_molecule_reacts_before_it_leaves": {"r²SCAN+rVV10": [-32.3, -26.7, -22.9, -20.1], "rev-vdW-DF2": [-32.8, -27.1, -23.2, -20.4], "optB88-vdW": [-29.6, -24.5, -21.0, -18.5], "spread": [3.2, 2.6, 2.2, 1.9]}, "log10_rate_per_site_per_second": {"r²SCAN+rVV10": [-28.1, -22.6, -18.7, -16.0], "rev-vdW-DF2": [-28.6, -23.0, -19.1, -16.3], "optB88-vdW": [-25.3, -20.3, -16.9, -14.4], "spread": [3.3, 2.7, 2.2, 1.9]}}]}, "run_times": ["placing of the adsorbate's starts, by geometry alone: 6 s on 4 vCPUs (AMD EPYC).", "relaxations with a learned potential, and not DFT, 2 runs (141 atoms): 3 to 48 s each on one shared H100.", "anneals by molecular dynamics, and relaxations with a learned potential, and not DFT, 2 runs (130 to 141 atoms): 47 to 49 s each on one shared H100.", "search for poses with the learned potential PET-MAD-S 1.6.0 and D3 (141 atoms): 1,568 s on 16 vCPUs (AMD EPYC).", "r²SCAN+rVV10 relaxation, with the learned potential PET-MAD choosing the steps, 11 runs (120 to 141 atoms): 131 to 1,798 s each on 16 vCPUs (AMD EPYC, Intel Xeon).", "r²SCAN+rVV10 single point, with a search for lower electronic states, 13 runs (120 to 141 atoms): 692 to 3,485 s each on 16 vCPUs (AMD EPYC, Intel Xeon).", "r²SCAN+rVV10 relaxation of a molecule in the DFT code, with the learned potential PET-MAD choosing the steps, 2 runs (11 to 21 atoms): 28 to 31 s each on 8 vCPUs (AMD EPYC).", "r²SCAN+rVV10 single point of a molecule in the DFT code, with a search for lower electronic states, 2 runs (11 to 21 atoms): 57 to 63 s each on 8 vCPUs (AMD EPYC, Intel Xeon).", "search for the step's paths with the learned potential PET-MAD and D3(BJ) (141 atoms): 8,245 s on 16 vCPUs (AMD EPYC).", "r²SCAN+rVV10 search for saddles and their ends in the DFT code, with the learned potential PET-MAD choosing the steps, 3 runs (141 atoms): 4,468 to 9,109 s each on 32 vCPUs (AMD EPYC, Intel Xeon).", "r²SCAN+rVV10 search for saddles and their ends in the DFT code, with the learned potential PET-MAD choosing the steps (141 atoms): 2,726 s on 16 vCPUs (AMD EPYC).", "r²SCAN+rVV10 single point, with a search for lower electronic states, 8 runs (141 atoms): 352 to 1,200 s each on 32 vCPUs (AMD EPYC, Intel Xeon).", "rev-vdW-DF2 single point of a molecule in the DFT code, with a search for lower electronic states, 2 runs (11 to 21 atoms): 24 to 59 s each on 8 vCPUs (AMD EPYC, Intel Xeon).", "optB88-vdW single point of a molecule in the DFT code, with a search for lower electronic states, 2 runs (11 to 21 atoms): 28 to 62 s each on 8 vCPUs (AMD EPYC, Intel Xeon).", "RPBE single point of a molecule in the DFT code, with a search for lower electronic states, 2 runs (11 to 21 atoms): 17 to 33 s each on 8 vCPUs (AMD EPYC, Intel Xeon).", "rev-vdW-DF2 single point, with a search for lower electronic states, 2 runs (120 to 141 atoms): 363 to 1,195 s each on 16 vCPUs (AMD EPYC, Intel Xeon).", "optB88-vdW single point, with a search for lower electronic states, 2 runs (120 to 141 atoms): 296 to 966 s each on 16 vCPUs (AMD EPYC, Intel Xeon).", "RPBE single point, with a search for lower electronic states, 2 runs (120 to 141 atoms): 500 to 544 s each on 16 vCPUs (AMD EPYC, Intel Xeon).", "rev-vdW-DF2 single points on 6 structures in the DFT code, with a search for lower electronic states (141 atoms): 1,533 s on 32 vCPUs (AMD EPYC).", "optB88-vdW single points on 6 structures in the DFT code, with a search for lower electronic states (141 atoms): 1,629 s on 32 vCPUs (AMD EPYC).", "RPBE single points on 6 structures in the DFT code, with a search for lower electronic states (141 atoms): 4,621 s on 32 vCPUs (Intel Xeon).", "r²SCAN+rVV10 force constants by finite differences in the DFT code, 9 runs (120 to 141 atoms): 690 to 9,094 s each on 16 vCPUs (AMD EPYC, Intel Xeon).", "r²SCAN+rVV10 force constants by finite differences in the DFT code, 2 runs (11 to 21 atoms): 385 to 819 s each on 8 vCPUs (AMD EPYC, Intel Xeon).", "r²SCAN+rVV10 force constants by finite differences in the DFT code, 2 runs (141 atoms): 5,783 to 7,502 s each on 32 vCPUs (Intel Xeon)."]}